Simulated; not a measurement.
{"formula": "CsMg3ZnAs3", "space_group": "Pmm2", "property": "spin–orbit splittings at the band edges", "method": {"name": "r²SCAN with spin–orbit coupling", "program": "dft", "known_error": "In our tests on 11 semiconductors with no atom heavier than tellurium, r²SCAN's split-off energies were typically 5% under the measured ones (in Carrier and Wei, arXiv:cond-mat/0403409), while its gaps are usually too narrow, and its spin splittings have had only one test against measurement (Sakano et al., arXiv:1205.3005)."}, "notes": ["The bands, and so the gap, were made self-consistent with spin–orbit coupling, with no atom moved.", "Coordinates of k are in the reciprocal axes of the conventional cell.", "The remaining notes are on the crystal's structure and ground state.", "The gap in r²SCAN+rVV10 is typically 20 to 30% too narrow, by our tests."], "structure": {"cell": {"a": 4.307, "b": 4.444, "c": 10.658}, "sites": [["Cs", "1a", 0, 0, 0], ["Mg", "1b", 0, 0.5, 0.3499], ["Mg", "1c", 0.5, 0, 0.341], ["Mg", "1c", 0.5, 0, 0.6544], ["Zn", "1b", 0, 0.5, 0.6621], ["As", "1a", 0, 0, 0.5022], ["As", "1d", 0.5, 0.5, 0.2159], ["As", "1d", 0.5, 0.5, 0.7822]], "relaxed_in": "r²SCAN+rVV10", "starting_structure": "a calculated one from the Open Quantum Materials Database"}, "values": {"r²SCAN_gap_without_the_coupling_eV": 1.47, "r²SCAN_gap_with_the_coupling_eV": 1.38, "valence_top_at": "near k = (0.01, 0, 0)", "conduction_bottom_at": "zone-boundary point k = (0.5, 0.5, 0)", "valence_split_off_energy_eV": 0.28, "valence_spin_splitting_meV": 17, "valence_spin_splitting_coefficient_α_eV_Å": 0.56, "conduction_spin_splitting_meV": 0, "conduction_spin_splitting_coefficient_α_eV_Å": "under 0.05"}, "ground_state": {"method": "r²SCAN+rVV10", "program": "dft", "energy_above_hull_meV_per_atom": 6, "magnetic_order": "none"}, "notes_on_the_results": {"notes": ["Without the coupling, the valence edge at Γ has three levels within 136 meV. With it, the second pair of levels there lies 70 meV lower than the first, and the third 333 meV lower. That fits one threefold level which the crystal field has split, with a split-off energy of 277 meV, though the levels' orbitals weren't examined.", "Without the coupling, the conduction edge isn't a threefold level that lies clear of the other bands, so it gets no split-off energy.", "Spins at the valence edge: the band's two branches lie 17 meV apart. The edge lies 0.015 Å⁻¹ from Γ, where time reversal makes them meet, and 4.5 meV higher than the band there. Near Γ they part by 2αk, with a linear coefficient α of 0.56 eV Å along [1 0 0] and next to nothing across it. The spins keep mostly to one axis, along [0 1 0]. Their component along it makes up 100% of their squared length, with each direction of k weighted by its splitting squared. Rashba's pattern makes up 52% of the spins' squared length, with the same weights.", "Spins at the conduction edge: the band's two branches lie within 1 meV of each other. Near the zone-boundary point k = (0.5, 0.5, 0) they have no splitting that is linear in k, or one with a coefficient under 0.05 eV Å. The fit gives about 0.023, which is too small to be resolved here."]}, "run_times": {"this_property": ["r²SCAN single point, 2 runs (8 atoms): 9 s (60 k-points) and 15 s (196 k-points) on 4 vCPUs.", "r²SCAN single point with band energies, 2 runs (8 atoms, 60 k-points): 9 s (bands at 8 k-points) and 16 s (bands at 86 k-points) on 4 vCPUs (Intel Xeon).", "r²SCAN+SOC single point with band energies (8 atoms, 60 k-points, with a search for the band edges over many further k-points): 25 s on 16 vCPUs (AMD EPYC).", "Together these used 9.9 vCPU-minutes."]}}